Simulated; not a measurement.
{"formula": "IrAsSe", "space_group": "P2_13", "property": "refractive index and optical absorption", "method": {"name": "r²SCAN by independent particles, moved to HSE06's gap, without excitons, local fields, phonons or spin–orbit coupling", "program": "dft", "known_error": "In our tests on 54 crystals with direct gaps over 1.2 eV, it missed the refractive index measured below the gap by 3% on average, while Abbe numbers were about a quarter too high, and absorption near the edge was often only half the measured."}, "notes": ["If p, d or f levels of Ir form a band edge, spin–orbit coupling mixes them, which can brighten a weak or forbidden transition, though not one that parity forbids.", "The onsets share the error of HSE06's gap. In our tests on nine compounds of Pd, Pt or Ir without moments, none an oxide, fluoride or chloride, HSE06 missed the measured gap by 0.3 eV on average, either way.", "Coordinates of k are in the reciprocal axes of the conventional cell.", "The remaining notes are on the crystal's structure and ground state.", "The gap in r²SCAN is typically 20 to 30% too narrow, by our tests."], "caution": "Some of these results are doubtful; see the notes after them.", "values": {"refractive_index_at_long_wavelengths": 3.73, "electronic_permittivity": 13.9, "refractive_index_at_589_nm": 4.29, "abbe_number": null, "onset_of_direct_absorption_at_1_per_μm_eV": 2.53, "onset_above_band_gap_eV": 0.41, "onset_of_direct_absorption_at_10_per_μm_eV": 2.7, "direct_absorption_at_589_nm_per_μm": 0, "efficiency_of_an_ideal_solar_cell_0.5_μm_thick_by_direct_absorption_percent": 9.7}, "structure": {"cell": {"a": 5.972}, "sites": [["Ir", "4a", 0.005, 0.005, 0.005], ["As", "4a", 0.6193, 0.6193, 0.6193], ["Se", "4a", 0.3831, 0.3831, 0.3831]], "relaxed_in": "r²SCAN", "starting_structure": "a calculated one from the Materials Project"}, "ground_state": {"method": "r²SCAN", "program": "dft", "energy_above_hull_meV_per_atom": 8, "magnetic_order": "none"}, "notes_on_the_results": {"notes": ["Every transition is moved up by 0.45 eV, which makes the least direct gap 2.53 eV, as in HSE06. The band gap in HSE06 is 2.12 eV, and without phonons nothing is absorbed between the two.", "The transition across r²SCAN's least direct gap, at a point near k = (0.36, 0.01, 0.31), is weak: its Kane energy 2|p|²/m is 0.43 eV, as a mean over polarisations. The first transition at that point whose mean Kane energy is 1 eV or more lies 0.79 eV higher.", "Up to 10 eV, the mean ε₂, smoothed by 0.1 eV, has a peak of 25 at 3.4 eV.", "The index rises by 0.8435 from 656 to 486 nm, for an Abbe number of 3.9, which doesn't count, since the crystal absorbs at or near those wavelengths.", "Sunlight (AM1.5G) offers 12.0 mA/cm² above the band gap of 2.12 eV, of which a film 500 nm thick on a mirror, with no reflection at its front, absorbs 5.8 by direct transitions. With only the radiative loss of a perfect absorber with that gap, a film's efficiency would be 9.7%. With so indirect a gap a real film also absorbs with a phonon's help, as silicon does, and could be far more efficient.", "The remaining notes are on the crystal's structure and ground state.", "The crystal lies 8 meV per atom above another structure of this formula, one from OQMD in space group Pca2_1."]}, "run_times": {"this_property": ["HSE06 single point with band energies (12 atoms, 54 k-points, bands at 5 k-points): 36 s on 16 vCPUs (AMD EPYC).", "r²SCAN single point with independent-particle optics (12 atoms, 5×5×5 k-mesh, 159 bands, k·p interpolation between the k-points): 42 s on 4 vCPUs (AMD EPYC).", "r²SCAN single point with independent-particle optics (12 atoms, 5×5×5 k-mesh, 1 k-point for the optics, 39 empty bands): 15 s on 4 vCPUs (AMD EPYC).", "Together these used 13 vCPU-minutes."]}}